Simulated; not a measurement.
{"formula": "V2O5", "space_group": "C2/m", "property": "refractive index and optical absorption", "method": {"name": "r²SCAN+rVV10 by independent particles, moved to HSE06's gap, without excitons, local fields, phonons or spin–orbit coupling", "program": "dft", "known_error": "In our tests on 54 crystals with direct gaps over 1.2 eV, it missed the refractive index measured below the gap by 3% on average, while Abbe numbers were about a quarter too high, and absorption near the edge was often only half the measured."}, "notes": ["The onsets share the error of HSE06's gap. In our tests on 25 oxides of early transition metals to which it gave 2 to 4 eV, HSE06 missed the measured gap, mostly an edge of absorption, by 0.4 eV on average, and was usually too wide.", "Coordinates of k are in the reciprocal axes of the conventional cell.", "The remaining notes are on the crystal's structure and ground state.", "The gap in r²SCAN+rVV10 is typically 20 to 30% too narrow, by our tests."], "caution": "The crystal's structure or ground state is in some doubt; see the notes after the results.", "values": {"refractive_index_at_long_wavelengths": 2.27, "electronic_permittivity": 5.17, "refractive_index_at_589_nm": 2.38, "refractive_index_at_589_nm_by_polarisation": {"along b": 2.32, "at 43° from c": 2.35, "at 44° from a": 2.49}, "birefringence_at_long_wavelengths": 0.162, "birefringence_at_589_nm": 0.168, "abbe_number": 15, "onset_of_direct_absorption_at_1_per_μm_eV": 3.51, "onset_above_band_gap_eV": 0.37, "onset_of_direct_absorption_at_10_per_μm_eV": 3.86, "direct_absorption_at_589_nm_per_μm": 0, "efficiency_of_an_ideal_solar_cell_0.5_μm_thick_by_direct_absorption_percent": 1.3}, "measured": ["Measured on V2O5 (Pmmn): electronic permittivity 4.", "Measured on V2O5 (Pmmn): refractive index 2.42."], "structure": {"cell": {"a": 11.509, "b": 3.539, "c": 4.241, "beta": 90.38}, "sites": [["V", "4i", 0.1483, 0, 0.1091], ["O", "2a", 0, 0, 0], ["O", "4i", 0.1467, 0, 0.4811], ["O", "4i", 0.3186, 0, 0.9988]], "relaxed_in": "r²SCAN+rVV10", "starting_structure": "a calculated one from the Alexandria database"}, "ground_state": {"method": "r²SCAN+rVV10", "program": "dft", "energy_above_hull_meV_per_atom": 15, "magnetic_order": "none"}, "notes_on_the_results": {"notes": ["Every transition is moved up by 1.25 eV, which makes the least direct gap 3.31 eV, as in HSE06. The band gap in HSE06 is 3.14 eV, and without phonons nothing is absorbed between the two.", "The transition across r²SCAN+rVV10's least direct gap, at the zone-boundary point k = (1, 0, −0.5), is forbidden or nearly so: its Kane energy 2|p|²/m is under 0.01 eV. No transition at that point up to 3.0 eV higher has a mean Kane energy of 1 eV.", "Some polarisation reaches 1 per μm at 3.42 eV, and at 3.80 eV all of them do, a spread of 0.38 eV. The first polarisation lies along b and the last at 39° from a, 90° apart.", "Up to 10 eV, the mean ε₂, smoothed, has peaks of 5.3 at 4.2 eV, 9.6 at 5.5 eV and 7.2 at 7.4 eV.", "Sunlight (AM1.5G) offers 1.2 mA/cm² above the band gap of 3.14 eV, of which a film 500 nm thick on a mirror, with no reflection at its front, absorbs 0.5 by direct transitions. With only the radiative loss of a perfect absorber with that gap, a film's efficiency would be 1.3%.", "The remaining notes are on the crystal's structure and ground state.", "The crystal's relaxation moved far from the starting structure.", "The crystal's relaxation began in space group P-1 with 14 atoms in the primitive cell, and ended within 0.03 Å of the higher symmetry of space group C2/m.", "The crystal lies 15 meV per atom above another structure of this formula, one from our own calculations in space group P4/n."]}, "run_times": {"this_property": ["HSE06 single point with band energies (7 atoms, 120 k-points, bands at 4 k-points): 12 s on 16 vCPUs (AMD EPYC).", "r²SCAN+rVV10 single point with independent-particle optics, 2 runs (7 atoms, 200 k-points): 19 s (1 k-point for the optics, 21 empty bands) and 3.0 min (31 empty bands) on 4 vCPUs (AMD EPYC).", "Together these used 17 vCPU-minutes."]}}